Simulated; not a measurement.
{"formula": "Ca3Mn2O7", "space_group": "Cmc2_1", "property": "vacancy", "of": {"defect": "Mn vacancy", "charge": 0}, "method": {"name": "r²SCAN+U (U = 1.7 eV on Mn) supercell, relaxed in a fixed cell", "program": "dft", "known_error": ""}, "notes": ["It is in an antiferromagnetic supercell of 96 atoms that repeats every 10.5 Å.", "With a U, the energy of elemental Mn has a shift that is fitted to measured formation enthalpies.", "In the compound the chemical potential of Mn is at most its element's, and wherever it is lower, the vacancy costs less by as much.", "Only the neutral defect was calculated, though in a crystal with a gap a charged one may cost less.", "The remaining notes are on the crystal's structure and ground state.", "In our tests on oxides, the gap in r²SCAN with a U missed measured ones by 0.5 eV on average, and was about as often too wide as too narrow.", "r²SCAN+U can choose the wrong magnetic order, or give one to a crystal that really has none."], "values": {"formation_energy_with_its_atom_put_in_its_element_eV": 9.52, "element_as": "Mn's fitted energy", "change_of_net_moment_muB": 1.0}, "structure": {"cell": {"a": 19.328, "b": 5.244, "c": 5.243}, "sites": [["Ca", "4a", 0, 0.253, 0], ["Ca", "8b", 0.1866, 0.2562, 0.9436], ["Mn", "8b", 0.098, 0.2492, 0.4688], ["O", "4a", 0, 0.1929, 0.46], ["O", "8b", 0.0866, 0.4618, 0.7574], ["O", "8b", 0.108, 0.0373, 0.1822], ["O", "8b", 0.1955, 0.2913, 0.4743]], "relaxed_in": "r²SCAN+U (U = 1.7 eV on Mn)", "starting_structure": "a measured one from the Crystallography Open Database"}, "ground_state": {"method": "r²SCAN+U", "program": "dft", "energy_above_hull_meV_per_atom": 5, "magnetic_order": "antiferromagnetic"}, "notes_on_the_results": {"notes": ["Relaxing moves the nearest atoms: 6 O by 0.06 to 0.21 Å outwards. That counts only the distance from the site, and the whole move is up to 1.89 Å. The distances that shorten by 0.4 Å or more, to under 3.6 Å, are 1 O–O from 2.64 to 1.33 Å, 1 Ca–O from 4.34 to 2.62 Å, 1 Ca–O from 4.42 to 3.24 Å, 1 Ca–O from 4.23 to 3.30 Å, 1 O–O from 4.05 to 2.93 Å and 1 O–O from 4.29 to 2.96 Å.", "The crystal's gap in r²SCAN+U is 1.58 eV, and the vacancy leaves 1.0 empty states in it, about 0.6 eV above the valence band, and 1.0 empty states in it, about 1.0 eV above the valence band. Its filled levels lie up to about 0.2 eV above the valence band.", "If Mn's charge in the crystal is +4, as was assumed, its vacancy leaves four holes. A U can hold them on single atoms, so relaxations were started with them on chosen atoms, and with none chosen. In the lowest, no single atom with a U takes up much of them. Of the three starts, two ended in that state. The start with none chosen ended with them on no single atom with a U, 0.18 eV higher. No start put a lone hole on a single anion. Other placements may be lower.", "A learned potential (PET-OMat) gave DFT its first guess. It also pushed the atoms around this vacancy to look for other minima, and the lowest that it reached in that way led DFT to a higher form. Four further starting structures for DFT had a new bond between two of the vacancy's anions, or one anion moved into the empty site. One of the first kind gave the lowest form. Also relaxed: the same site from a pushed guess, 0.17 eV higher (its largest move is O's 1.98 Å and its shortest new contact is O–O at 1.33 Å); the same site from a starting structure with an anion in the empty site, 0.37 eV higher (its largest move is O's 1.58 Å, its shortest new contact is O–O at 1.42 Å and its highest filled level lies about 0.3 eV above the valence band); the same site from a starting structure with bonded anions, 0.42 eV higher (its largest move is O's 1.25 Å and its shortest new contact is O–O at 1.33 Å); the same site from a starting structure with an anion in the empty site, 0.49 eV higher; the same site from its first guess, 1.19 eV higher."]}, "run_times": {"this_property": ["The learned potential PET-OMat, relaxations of a supercell with a vacancy (95 atoms, 1 defect position): 1.9 min on 16 vCPUs (AMD EPYC).", "r²SCAN+U relaxation in a fixed cell, 19 runs (6 k-points, spin-polarised): from 51 s (95 atoms, 6 steps) to 6.6 min (95 atoms, 11 steps) on 16 vCPUs, summing to 65 min.", "r²SCAN+U single point (24 atoms, 24 k-points, spin-polarised): 39 s on 4 vCPUs (Intel Xeon).", "r²SCAN+U single point, 2 runs (spin-polarised): 30 s (24 atoms, 72 k-points) and 2.2 min (95 atoms, 18 k-points) on 16 vCPUs (AMD EPYC).", "Together these used 19 vCPU-hours.", "Its runs, timed or not, include those on the perfect crystal, but not any shared ones behind its element's energy."]}}